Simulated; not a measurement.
{"formula": "Pb3(B3O7)(NO3)", "space_group": "Pnma", "property": "relaxed structure and ground state", "method": {"name": "rVV10", "program": "VASP 6.6.1", "in_general": "The crystal is relaxed with density functional theory in VASP, a plane-wave PAW code, using rVV10, a nonlocal van der Waals functional, with spin. DFT starts from a learned potential's guess (PET-MAD or PET-OMat) where that lies near the starting structure, and from the starting structure too where the guess goes far. A few collinear magnetic orders are tried wherever a moment survives, and the relaxation keeps the starting symmetry unless such an order lowers it. All this is at 0 K, for perfectly ordered crystals, without zero-point energy, spin–orbit coupling or a Hubbard U. VASP gives the energies, forces and stresses, and our own optimiser moves the atoms and the cell, with the stress corrected for the finite cutoff.", "caveats": ["Spin–orbit coupling, which is left out, may narrow this gap. In our tests on 186 insulators with lead, pooled over methods from PBE and r²SCAN to hybrids and G₀W₀, it took 0.3 eV off the gap in the median, and up to 1.4."]}, "structure": {"cell": {"a": 10.447, "b": 8.1, "c": 11.124}, "sites": [["Pb", "4c", 0.2267, 0.25, 0.0337], ["Pb", "8d", 0.077, 0.519, 0.7716], ["B", "4c", 0.161, 0.25, 0.3011], ["B", "8d", 0.123, 0.099, 0.4955], ["N", "4c", 0.3867, 0.25, 0.5867], ["O", "4c", 0.0574, 0.25, 0.2095], ["O", "4c", 0.1046, 0.25, 0.5553], ["O", "4c", 0.2851, 0.25, 0.2381], ["O", "4c", 0.3727, 0.25, 0.6999], ["O", "8d", 0.1033, 0.6136, 0.0301], ["O", "8d", 0.1204, 0.5427, 0.5619], ["O", "8d", 0.1512, 0.096, 0.3744]], "relaxed_in": "rVV10", "starting_structure": "a measured one from the Crystallography Open Database", "before_relaxation": {"space_group": "Pnma", "cell": {"a": 10.348, "b": 7.891, "c": 11.212}, "sites": [["Pb", "4c", 0.2237, 0.25, 0.0362], ["Pb", "8d", 0.0867, 0.5191, 0.7647], ["B", "4c", 0.1539, 0.25, 0.3043], ["B", "8d", 0.1232, 0.0974, 0.4963], ["N", "4c", 0.3838, 0.25, 0.5942], ["O", "4c", 0.0437, 0.25, 0.2223], ["O", "4c", 0.1002, 0.25, 0.5538], ["O", "4c", 0.2734, 0.25, 0.2332], ["O", "4c", 0.3616, 0.25, 0.7012], ["O", "8d", 0.1024, 0.6151, 0.0377], ["O", "8d", 0.1209, 0.5484, 0.561], ["O", "8d", 0.1527, 0.0952, 0.3767]]}}, "values": {"volume_Å3_per_atom": 13.84, "density_g_per_cm3": 5.84, "formation_energy_eV_per_atom": -1.716, "band_gap_eV": 2.88, "least_direct_gap_eV": 2.91, "magnetic_order": "none"}, "measured": ["Measured at an unlisted temperature: a = 10.348 Å, b = 7.891 Å and c = 11.212 Å (Song et al., Inorganic Chemistry, 2013; COD 4335616). The relaxed volume is 2.8% larger. In the measured cell, the relaxed fractional coordinates put every atom within 0.21 Å of its measured place."], "notes_on_the_results": {"notes": ["Relaxed Pb₃(B₃O₇)(NO₃): space group Pnma, 68 atoms in the primitive cell, 13.84 Å³ per atom, 5.84 g/cm³", "Neighbours: Pb1 has 4 O (2 at 2.34, 1 at 2.35 and 1 at 2.64 Å) [PbO₄, all to one side, with angles of 57, 72, 92 and 111°]. Pb2 has 8 O (3 at 2.35 to 2.39 and 5 at 2.95 to 3.12 Å) [1 more O at 3.26 Å]. B1 has 4 O (1 at 1.47 and 3 at 1.49 Å). B2 has 3 O (1 at 1.37, 1 at 1.38 and 1 at 1.41 Å). N has 3 O (1 at 1.27 and 2 at 1.28 Å). O1 has 1 B at 1.49 Å and 3 Pb (2 at 2.35 and 1 at 2.64 Å). O2 has 2 B at 1.41 Å (121° apart). O3 has 1 B at 1.47 Å and 3 Pb (1 at 2.35 and 2 at 2.39 Å). O4 has 1 N at 1.27 Å. O5 has 1 N at 1.28 Å and 1 Pb at 2.99 Å (N–O–Pb 135°). O6 has 1 B at 1.37 Å and 2 Pb at 2.34 and 2.38 Å. O7 has 2 B at 1.38 and 1.49 Å (122° apart) and 1 Pb at 2.95 Å. The shortest Pb–B distance is 3.05 Å, Pb–N 3.35 Å and Pb–Pb 3.74 Å.", "Formation energy: −1.716 eV per atom, from fcc Pb (space group Fm-3m), α-rhombohedral B (space group R-3m), N₂ molecules and O₂ molecules.", "Magnetism: no moments survive from a start with parallel spins.", "Band gap (rVV10): 2.88 eV, indirect, from Γ to the zone-boundary point k = (0.5, 0, 0.5). The least direct gap is 2.91 eV, at Γ. Spin–orbit coupling, which is left out, may narrow this gap. In our tests on 186 insulators with lead, pooled over methods from PBE and r²SCAN to hybrids and G₀W₀, it took 0.3 eV off the gap in the median, and up to 1.4. Here k is in the reciprocal axes of the conventional cell."]}, "run_times": {"this_calculation": ["The learned potential PET-MAD, first guess at the structure, which DFT may not use (68 atoms): 22 s on 4 vCPUs (Intel Xeon).", "VASP, rVV10 single point (68 atoms, 8 k-points, spin-polarised, light settings): 12 min on 32 vCPUs (Intel Xeon).", "The learned potential PET-OMat, finite-difference Hessian to precondition DFT's relaxation, 2 runs (68 atoms): 17 to 20 s each on 4 vCPUs.", "VASP, rVV10 relaxation, 2 runs (68 atoms): 40 min (24 k-points, 3 steps) and 50 min (8 k-points, 7 steps) on 32 vCPUs.", "VASP, rVV10 single point with band energies (68 atoms, 12 k-points, bands at 65 k-points): 50 min on 32 vCPUs (AMD EPYC).", "Together these used 81 vCPU-hours."]}}